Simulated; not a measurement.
{"formula": "Mg2Cd3TeS4", "space_group": "I-4m2", "property": "point defect", "of": {"defect": "F on Te's site"}, "method": {"name": "HSE06 supercell at one k-point, with the atoms held where r²SCAN+rVV10 left them after a search in PBEsol, and corrected for its size", "program": "VASP 6.6.1, with our DFT code for the band gap and the permittivities, and pydefect 0.10.1 for the correction"}, "notes": ["Charges from +1 to −1 were calculated, in a supercell of 90 atoms whose images lie 12.6 Å apart. There, at one mean-value k-point, away from Γ, VASP relaxed twelve defect structures with PBEsol, and then, with r²SCAN+rVV10, the best at each charge that the defect held. A relaxation stops, often at its first step in the second functional, once it is predicted to gain under 4 meV more in the first or 8 meV in the second, and that gain is counted. One that runs out of steps may have up to 50 meV left. The size correction (after Kumagai and Oba) uses a static permittivity of 8.2 to 8.3 by axis.", "Only the nearest neighbours are listed, so longer bonds may be left out.", "The remaining notes are on the crystal's structure and ground state.", "The gap in r²SCAN+rVV10 is typically 20 to 30% too narrow, by our tests."], "caution": "Some of these results are doubtful; see the notes after them.", "structure": {"cell": {"a": 4.211, "c": 28.906}, "sites": [["Mg", "4e", 0, 0, 0.4066], ["Cd", "2a", 0, 0, 0], ["Cd", "4e", 0, 0, 0.1875], ["Te", "2c", 0, 0.5, 0.25], ["S", "4f", 0, 0.5, 0.0495], ["S", "4f", 0, 0.5, 0.6375]], "relaxed_in": "r²SCAN+rVV10", "starting_structure": "a calculated one, made by putting other elements into a structure from the Materials Project or the Crystallography Open Database and relaxing it with the learned potential PET-OMat"}, "values": {"host_band_gap_eV": 1.77, "stable_charges": null, "transition_levels": [{"charges": "+1/-1", "above_valence_band_eV": null, "below_conduction_band_eV": null}]}, "ground_state": {"method": "r²SCAN+rVV10", "program": "our DFT code", "energy_above_hull_meV_per_atom": 51, "magnetic_order": "none"}, "notes_on_the_results": {"notes": ["VASP then ran HSE06 on four of the defect's structures and on the perfect cell, with the atoms held. Those are the states that were stable in r²SCAN or might become so, and the hybrid hasn't tested any other charge. The valence-band top is the perfect cell's highest level, moved by r²SCAN's step from its k-point to the true top, and the gap of 1.8 eV is HSE06's by our DFT code. These values leave out spin–orbit coupling, which narrows the ground state's gap by 0.09 eV.", "As the Fermi level rises through the gap, the defect's charge seems to go from +1 to −1. (+1/−1) isn't settled: at a charge of 0, not every starting structure settled in the search for a distortion that traps its electron. Whatever that state's energy, the charges +1 and −1 cross 1.12 eV above the valence-band top and 0.65 eV below the conduction-band bottom, so the donor level is at least that deep. The charge of −1 may not be stable at all, since the state at a charge of 0 may lie lower.", "Counting from the valence-band top, the study from r²SCAN+rVV10's energies, in the same gap, has (+1/0) at 0.79 eV; (0/−1) unsettled at 1.06 eV. That study's energy at a charge of 0 isn't plain r²SCAN's, whose self-interaction tends to spread a carrier. The trapped electron's energy is taken from its orbital, as calculated in the same structure without that carrier. Not all of that study's levels are settled.", "At a charge of +1, it has 2 Cd at 2.20 Å, where Te had 4 Cd at 2.77 Å (of which 2 Cd are now 3.63 to 3.68 Å away), and lies 0.8 Å off the site. At a charge of −1, it has 2 Cd at 2.16 Å, where Te had 4 Cd at 2.77 Å (of which 2 Cd are now 3.23 Å away), and lies 1.3 Å off the site, and 2 Cd atoms have moved 0.8 Å towards the defect's site.", "With self-interaction taken out, the study in r²SCAN traps an electron 0.98 eV from the conduction-band bottom, at a charge of 0. Methods can differ by half an eV or more on such a carrier, even on one structure.", "Not every starting structure settled in the search for a distortion that traps an electron at a charge of +1, so a lower state at a charge of 0 may have been missed.", "These further numbers aren't settled. A state at a charge of 0 isn't counted, since a carrier is bound less than in r²SCAN with its self-interaction taken out. If it is counted, then by HSE06's own states, at +1, 0 and −1, the metastable (+1/0) lies 0.51 eV below the conduction-band bottom."], "on_the_method": {"known_error": "Twenty donors' levels were 0.13 eV from measured ones on average, but the eight deeper than 0.1 eV were 0.3 off and the worst 1.2."}}, "run_times": {"this_property": ["Our DFT code, r²SCAN single point, 2 runs (10 atoms): 8 s (49 k-points) and 33 s (243 k-points) on 4 vCPUs (Intel Xeon).", "Our DFT code, r²SCAN single point with band energies, 2 runs (10 atoms, 49 k-points): 5 s (bands at 8 k-points) and 15 s (bands at 34 k-points) on 4 vCPUs (AMD EPYC).", "Our DFT code, HSE06 single point with band energies (10 atoms, 81 k-points, bands at 1 k-point): 97 s on 16 vCPUs (AMD EPYC).", "Our DFT code, r²SCAN single point with band energies (10 atoms, 81 k-points, bands at 4 k-points): 11 s on 4 vCPUs (AMD EPYC).", "Our DFT code, r²SCAN DFPT Γ-point phonons, permittivity and Born charges with their ground state (10 atoms, 81 k-points, 200-point k-mesh for the density and further k-points of its own for the field's response): 67 s on 16 vCPUs (AMD EPYC).", "pydefect, finite-size charge corrections, 19 runs: 2 to 5 s each on 4 vCPUs (AMD EPYC), summing to 58 s.", "Its runs, timed or not, include those on the perfect crystal, and the semilocal search for the defect's structures."]}}